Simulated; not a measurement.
{"material": "YS on N-terminated diamond(111)", "family": "contacts to diamond", "design": {"semiconductor": "diamond", "face": "(111)", "contact": "YS", "termination": "N"}, "name": "YS on N-terminated diamond(111)", "semiconductor": "diamond", "semiconductor_face": "(111)", "contact": "YS", "contact_structure": "relaxed from COD 1539528", "contact_space_group": "Fm-3m", "spin": "none, so any magnetic order is left out", "terminating_element": "N", "segregated_element": null, "method": "Periodic cells of alternating semiconductor and contact, each with two interfaces and its own orientation of the contact, which takes the strain. The learned potential PET-MAD chose each cell's endings and arrangement. Our DFT code then relaxed all but the semiconductor's middle in r²SCAN (PAW, 480 eV). A barrier joins r²SCAN's Fermi level to the bulk's HSE06 band edges through the electrostatic potential in that middle, with spin–orbit coupling in the valence edge. It and the interface energy are means of the cell's two interfaces. The interface energy is against the bulk semiconductor and the strained contact, whose strain energy is the learned potential's, at the chemical potentials given, which are in the middle of any range that is left free, and against the pure element for any added atoms. That with no reservoir has each cell at the potentials that favour it least, of those that the two crystals allow. A relaxation has settled once its forces are under 0.12 eV/Å and the next step promises under 0.03 eV, or once they are under 0.35 eV/Å and two steps have gained under 0.03 eV.", "check_against_measurements": {"summary": "This method failed its comparison with measurements on such contacts. Against published hole barriers of 38 contacts on bare or terminated diamond, it was 0.62 eV off (root mean square), and 0.31 eV too high on average. The difference between two contacts or terminations was 0.66 eV off, which ties with the 0.67 eV of predicting none. Compounds and interface energies are unchecked. That comparison came before terminated faces were made to keep their order, and a rerun of most of those cases was no better. The calculated gap is 5.30 eV, against a measured 5.47 (as quoted by Baumann and Nemanich, Journal of Applied Physics 83, 2072, 1998). So these values are this method's, and aren't known to be a real contact's.", "properties": {}}, "notes": ["every interface is clean and at 0 K; the search lets the outer 3 to 4 Å of each crystal mix, which for a reactive metal can take up most or all of the contact, as that may be only 11 Å thick", "the search is short and can miss the lowest arrangement, and the barriers have no image lowering or band bending", "the k-mesh is shifted to leave out the zone's centre, so states at a band's very edge aren't sampled; a negative barrier means that the Fermi level lies in the band, and its size is rough", "VASP supplied the band edges' small steps from the k-mesh to the true extrema, and the spin–orbit shift", "each face has one terminating atom for each of its outer atoms, and the search favoured arrangements that keep that layer on it under the contact"], "caution": "Some of these results are doubtful; see the notes after them.", "electron_barrier_eV": 1.27, "hole_barrier_eV": 4.03, "hse06_band_gap_eV": 5.3, "interface_energy_J_per_m2": 3.44, "interface_energy_with_no_reservoir_J_per_m2": 3.76, "values_are": "means over the cells", "cells_without_a_result": 0, "barrier_standard_error_eV": 0.19, "barrier_standard_error_is": "from the difference between a cell's two interfaces", "chemical_potentials_against_the_elements_eV": {"C": 0.0, "Y": -2.28, "S": -2.28}, "cells": [{"contact_face": "(111)", "contact_strains_percent": [-1.6, -1.6], "area_angstrom2": 38.4, "formula": "C112N14S12Y11", "electron_barrier_eV": 0.99, "hole_barrier_eV": 4.31, "interface_energy_J_per_m2": 3.26, "rough_electron_barriers_at_the_semiconductors_upper_and_lower_faces_from_the_field_in_its_middle_eV": [0.45, 1.52], "k_mesh": [6, 6, 1], "largest_force_eV_per_angstrom": 0.547, "relaxation_settled": false, "thickest_mixed_layer_angstrom": 0.0, "contact_atoms": 23, "contact_atoms_over_3.6_angstrom_from_the_semiconductors": 20, "structure_from_the_learned_potential": {"lattice_angstrom": [[-1.259, 6.541, 0.0], [-5.035, -4.361, 0.0], [-2.534, 1.443, 33.96]], "species": ["Y", "Y", "Y", "S", "S", "S", "Y", "Y", "N", "N", "N", "N", "N", "N", "N", "C", "C", "C", "C", "C", "C", "C", "C", "C", "C", "C", "C", "C", "C", "C", "C", "C", "C", "C", "C", "C", "C", "C", "C", "C", "C", "C", "C", "C", "C", "C", "C", "C", "C", "C", "C", "C", "C", "C", "C", "C", "C", "C", "C", "C", "C", "C", "C", "C", "C", "C", "C", "C", "C", "C", "C", "C", "C", "C", "C", "C", "C", "C", "C", "C", "C", "C", "C", "C", "C", "C", "C", "C", "C", "C", "C", "C", "C", "C", "C", "C", "C", "C", "C", "C", "C", "C", "C", "C", "C", "C", "C", "C", "C", "C", "C", "C", "C", "C", "C", "C", "C", "C", "C", "C", "C", "C", "C", "C", "C", "C", "C", "N", "N", "N", "N", "N", "N", "N", "Y", "S", "S", "S", "Y", "Y", "S", "S", "S", "Y", "Y", "Y", "S", "S", "S"], "cartesian_positions_angstrom": [[-3.356, 4.357, -13.822], [-4.607, 0.734, -13.825], [-0.823, 1.452, -13.825], [-1.637, 5.837, -12.174], [-4.19, -1.49, -12.171], [-2.964, 2.197, -12.173], [-2.51, -0.003, -10.78], [-1.259, 3.636, -10.76], [-2.521, -1.444, -8.487], [-1.271, 0.722, -8.479], [-3.77, 0.723, -8.489], [-5.052, -1.448, -8.478], [-2.511, 2.919, -8.474], [-1.258, 5.078, -8.469], [-5.036, 2.909, -8.48], [-3.788, 3.635, -7.956], [-5.032, 1.465, -7.957], [-5.03, -2.912, -7.955], [-3.779, -0.723, -7.928], [-1.262, -0.727, -7.93], [-2.52, 1.459, -7.929], [-1.262, 3.637, -7.902], [-5.039, 1.455, -6.429], [-3.78, 3.638, -6.43], [-5.046, -2.905, -6.429], [-1.264, -0.726, -6.417], [-3.781, -0.727, -6.415], [-2.529, 1.458, -6.414], [-1.266, 3.637, -6.405], [-3.785, 2.186, -5.914], [-3.781, -2.18, -5.915], [-6.301, 2.185, -5.916], [-2.525, 4.363, -5.904], [-5.04, 0.002, -5.907], [-2.524, -0.001, -5.902], [-1.267, 2.183, -5.908], [-2.519, 4.36, -4.363], [0.003, -0.005, -4.37], [-5.034, -0.004, -4.366], [-3.773, -2.186, -4.369], [-1.254, 2.172, -4.37], [-2.514, -0.003, -4.359], [-3.776, 2.18, -4.371], [-5.032, -1.459, -3.854], [-1.255, 5.085, -3.859], [-3.777, 0.723, -3.857], [-5.036, 2.904, -3.858], [-1.254, 0.722, -3.856], [-2.513, 2.903, -3.856], [-2.517, -1.458, -3.857], [-5.036, -1.454, -2.313], [-1.259, 5.088, -2.313], [-3.777, 0.727, -2.313], [-5.036, 2.907, -2.313], [-1.259, 0.727, -2.313], [-2.518, 2.907, -2.313], [-2.518, -1.454, -2.313], [-3.777, -0.727, -1.799], [-5.036, 1.454, -1.799], [-2.518, 1.454, -1.799], [-3.777, 3.634, -1.799], [-5.036, -2.907, -1.799], [-1.259, 3.634, -1.799], [-1.259, -0.727, -1.799], [-3.777, -0.727, -0.257], [-5.036, 1.454, -0.257], [-2.518, 1.454, -0.257], [-3.777, 3.634, -0.257], [-5.036, -2.907, -0.257], [-1.259, 3.634, -0.257], [-1.259, -0.727, -0.257], [-2.518, 0.0, 0.257], [-3.777, 2.18, 0.257], [-1.259, 2.18, 0.257], [-2.518, 4.361, 0.257], [-3.777, -2.18, 0.257], [-5.036, 0.0, 0.257], [-1.259, 6.541, 0.257], [-2.518, 0.0, 1.799], [-3.777, 2.18, 1.799], [-1.259, 2.18, 1.799], [-2.518, 4.361, 1.799], [-3.777, -2.18, 1.799], [-5.036, 0.0, 1.799], [-1.259, 6.541, 1.799], [-1.259, 0.727, 2.313], [-2.518, 2.907, 2.313], [-5.036, -1.454, 2.313], [-1.259, 5.088, 2.313], [-2.518, -1.454, 2.313], [-3.777, 0.727, 2.313], [-5.036, 2.907, 2.313], [-1.253, 0.733, 3.854], [-2.518, 2.911, 3.856], [-5.033, -1.449, 3.858], [-1.259, 5.091, 3.853], [-2.514, -1.45, 3.858], [-3.773, 0.728, 3.855], [-5.037, 2.913, 3.855], [-5.034, 1.457, 4.36], [-2.514, 1.455, 4.365], [-3.774, -0.725, 4.369], [-1.254, -0.72, 4.37], [-5.033, -2.9, 4.368], [-3.776, 3.637, 4.369], [-1.26, 3.639, 4.366], [-5.038, 1.459, 5.9], [-5.032, -2.901, 5.91], [-2.517, 1.456, 5.909], [-3.776, -0.722, 5.913], [-3.777, 3.641, 5.909], [-1.263, -0.718, 5.914], [-1.26, 3.64, 5.907], [-5.035, 0.005, 6.404], [-5.037, -4.354, 6.407], [-3.778, 2.188, 6.405], [-1.258, 2.189, 6.422], [-2.521, 0.008, 6.429], [-2.517, 4.367, 6.422], [-3.772, -2.177, 6.426], [-5.033, -0.003, 7.92], [-1.266, 6.558, 7.919], [-3.768, 2.193, 7.921], [-1.259, 2.187, 7.957], [-2.504, 0.003, 7.967], [-2.528, 4.362, 7.964], [-3.775, -2.162, 7.971], [-1.249, 0.731, 8.465], [-3.783, 0.742, 8.472], [-2.523, 2.91, 8.468], [-5.036, 2.897, 8.471], [-5.039, -1.438, 8.472], [-1.247, 5.105, 8.471], [-2.514, -1.441, 8.479], [-5.033, 1.456, 10.706], [-1.686, 4.353, 12.06], [-4.203, -2.897, 12.063], [-2.934, 0.726, 12.076], [-2.517, -1.458, 13.401], [-1.26, 2.181, 13.408], [-4.607, -0.786, 15.291], [-0.894, 0.009, 15.291], [-3.32, 2.936, 15.291], [-2.967, 0.732, 16.903], [-1.66, 4.368, 16.905], [-4.199, -2.946, 16.904], [-1.264, 2.172, 18.5], [-5.04, 1.445, 18.521], [-2.525, -1.461, 18.498]]}, "structure_relaxed_in_r2scan": {"lattice_angstrom": [[-1.259, 6.541, 0.0], [-5.035, -4.361, 0.0], [-2.439, 1.544, 33.786]], "species": ["Y", "Y", "Y", "S", "S", "S", "Y", "Y", "N", "N", "N", "N", "N", "N", "N", "C", "C", "C", "C", "C", "C", "C", "C", "C", "C", "C", "C", "C", "C", "C", "C", "C", "C", "C", "C", "C", "C", "C", "C", "C", "C", "C", "C", "C", "C", "C", "C", "C", "C", "C", "C", "C", "C", "C", "C", "C", "C", "C", "C", "C", "C", "C", "C", "C", "C", "C", "C", "C", "C", "C", "C", "C", "C", "C", "C", "C", "C", "C", "C", "C", "C", "C", "C", "C", "C", "C", "C", "C", "C", "C", "C", "C", "C", "C", "C", "C", "C", "C", "C", "C", "C", "C", "C", "C", "C", "C", "C", "C", "C", "C", "C", "C", "C", "C", "C", "C", "C", "C", "C", "C", "C", "C", "C", "C", "C", "C", "C", "N", "N", "N", "N", "N", "N", "N", "Y", "S", "S", "S", "Y", "Y", "S", "S", "S", "Y", "Y", "Y", "S", "S", "S"], "cartesian_positions_angstrom": [[-3.53, 4.264, -13.742], [-4.725, 0.674, -13.745], [-0.82, 1.318, -13.737], [-1.735, 5.698, -12.12], [-4.261, -1.575, -12.109], [-3.0, 2.096, -12.126], [-2.568, -0.086, -10.694], [-1.298, 3.517, -10.663], [-2.614, -1.481, -8.46], [-1.456, 0.49, -8.6], [-3.819, 0.746, -8.496], [-4.919, -1.407, -8.448], [-2.238, 2.729, -8.576], [-1.306, 4.992, -8.493], [-5.066, 2.771, -8.609], [-4.306, 3.797, -7.856], [-5.076, 1.406, -8.022], [-4.521, -2.725, -7.854], [-3.784, -0.625, -7.949], [-1.341, -0.779, -7.989], [-2.398, 1.407, -8.024], [-1.236, 3.509, -7.952], [-5.05, 1.442, -6.458], [-3.834, 3.636, -6.412], [-4.986, -2.895, -6.405], [-1.272, -0.74, -6.443], [-3.774, -0.699, -6.393], [-2.491, 1.447, -6.459], [-1.259, 3.605, -6.428], [-3.781, 2.172, -5.952], [-3.776, -2.159, -5.815], [-6.29, 2.177, -5.939], [-2.532, 4.344, -5.945], [-5.045, 0.003, -5.913], [-2.513, 0.01, -5.907], [-1.242, 2.166, -5.926], [-2.524, 4.354, -4.382], [0.002, -0.002, -4.379], [-5.044, 0.004, -4.369], [-3.775, -2.159, -4.326], [-1.253, 2.173, -4.375], [-2.512, 0.005, -4.366], [-3.775, 2.176, -4.386], [-5.04, -1.448, -3.842], [-1.265, 5.087, -3.862], [-3.778, 0.727, -3.86], [-5.032, 2.912, -3.856], [-1.254, 0.726, -3.856], [-2.515, 2.903, -3.866], [-2.51, -1.448, -3.843], [-5.036, -1.454, -2.313], [-1.259, 5.088, -2.313], [-3.777, 0.727, -2.313], [-5.036, 2.907, -2.313], [-1.259, 0.727, -2.313], [-2.518, 2.907, -2.313], [-2.518, -1.454, -2.313], [-3.777, -0.727, -1.799], [-5.036, 1.454, -1.799], [-2.518, 1.454, -1.799], [-3.777, 3.634, -1.799], [-5.036, -2.907, -1.799], [-1.259, 3.634, -1.799], [-1.259, -0.727, -1.799], [-3.777, -0.727, -0.257], [-5.036, 1.454, -0.257], [-2.518, 1.454, -0.257], [-3.777, 3.634, -0.257], [-5.036, -2.907, -0.257], [-1.259, 3.634, -0.257], [-1.259, -0.727, -0.257], [-2.518, 0.0, 0.257], [-3.777, 2.18, 0.257], [-1.259, 2.18, 0.257], [-2.518, 4.361, 0.257], [-3.777, -2.18, 0.257], [-5.036, 0.0, 0.257], [-1.259, 6.541, 0.257], [-2.518, 0.0, 1.799], [-3.777, 2.18, 1.799], [-1.259, 2.18, 1.799], [-2.518, 4.361, 1.799], [-3.777, -2.18, 1.799], [-5.036, 0.0, 1.799], [-1.259, 6.541, 1.799], [-1.259, 0.727, 2.313], [-2.518, 2.907, 2.313], [-5.036, -1.454, 2.313], [-1.259, 5.088, 2.313], [-2.518, -1.454, 2.313], [-3.777, 0.727, 2.313], [-5.036, 2.907, 2.313], [-1.258, 0.727, 3.855], [-2.518, 2.905, 3.855], [-5.037, -1.457, 3.855], [-1.26, 5.086, 3.855], [-2.517, -1.453, 3.855], [-3.776, 0.725, 3.855], [-5.038, 2.909, 3.854], [-5.035, 1.454, 4.362], [-2.517, 1.452, 4.372], [-3.777, -0.73, 4.37], [-1.258, -0.727, 4.369], [-5.036, -2.907, 4.376], [-3.777, 3.634, 4.366], [-1.26, 3.632, 4.368], [-5.035, 1.452, 5.902], [-5.032, -2.912, 5.919], [-2.516, 1.449, 5.916], [-3.779, -0.727, 5.916], [-3.779, 3.628, 5.91], [-1.262, -0.729, 5.915], [-1.264, 3.634, 5.912], [-5.039, 0.001, 6.418], [-5.033, -4.369, 6.419], [-3.777, 2.173, 6.417], [-1.255, 2.178, 6.423], [-2.519, -0.005, 6.434], [-2.524, 4.357, 6.427], [-3.775, -2.185, 6.431], [-5.04, 0.005, 7.949], [-1.259, 6.54, 7.948], [-3.771, 2.182, 7.946], [-1.249, 2.178, 7.966], [-2.485, -0.016, 7.98], [-2.556, 4.349, 7.971], [-3.78, -2.173, 7.978], [-1.242, 0.714, 8.463], [-3.794, 0.723, 8.48], [-2.531, 2.895, 8.459], [-5.028, 2.888, 8.474], [-5.037, -1.446, 8.467], [-1.241, 5.088, 8.484], [-2.515, -1.465, 8.474], [-5.03, 1.427, 10.98], [-1.777, 4.262, 11.96], [-4.218, -2.803, 11.946], [-2.808, 0.665, 11.954], [-2.528, -1.471, 13.484], [-1.251, 2.166, 13.464], [-4.598, -0.771, 15.196], [-0.869, -0.016, 15.199], [-3.336, 2.924, 15.224], [-2.93, 0.735, 16.845], [-1.61, 4.321, 16.85], [-4.261, -2.935, 16.842], [-1.252, 2.165, 18.399], [-5.035, 1.449, 18.449], [-2.528, -1.466, 18.43]]}}, {"contact_face": "(111)", "contact_strains_percent": [-3.3, -3.3], "area_angstrom2": 49.4, "formula": "C144N18S16Y16", "electron_barrier_eV": 1.26, "hole_barrier_eV": 4.04, "interface_energy_J_per_m2": 3.9, "rough_electron_barriers_at_the_semiconductors_upper_and_lower_faces_from_the_field_in_its_middle_eV": [1.34, 1.18], "k_mesh": [4, 4, 1], "largest_force_eV_per_angstrom": 1.355, "relaxation_settled": false, "thickest_mixed_layer_angstrom": 0.0, "contact_atoms": 32, "contact_atoms_over_3.6_angstrom_from_the_semiconductors": 28, "structure_from_the_learned_potential": {"lattice_angstrom": [[7.553, 0.0, 0.0], [-3.777, 6.541, 0.0], [-2.767, 1.632, 34.348]], "species": ["S", "S", "S", "S", "Y", "Y", "N", "N", "N", "N", "N", "N", "N", "N", "N", "C", "C", "C", "C", "C", "C", "C", "C", "C", "C", "C", "C", "C", "C", "C", "C", "C", "C", "C", "C", "C", "C", "C", "C", "C", "C", "C", "C", "C", "C", "C", "C", "C", "C", "C", "C", "C", "C", "C", "C", "C", "C", "C", "C", "C", "C", "C", "C", "C", "C", "C", "C", "C", "C", "C", "C", "C", "C", "C", "C", "C", "C", "C", "C", "C", "C", "C", "C", "C", "C", "C", "C", "C", "C", "C", "C", "C", "C", "C", "C", "C", "C", "C", "C", "C", "C", "C", "C", "C", "C", "C", "C", "C", "C", "C", "C", "C", "C", "C", "C", "C", "C", "C", "C", "C", "C", "C", "C", "C", "C", "C", "C", "C", "C", "C", "C", "C", "C", "C", "C", "C", "C", "C", "C", "C", "C", "C", "C", "C", "C", "C", "C", "C", "C", "C", "C", "C", "C", "C", "C", "C", "C", "C", "C", "N", "N", "N", "N", "N", "N", "N", "N", "N", "Y", "Y", "S", "S", "S", "S", "Y", "Y", "Y", "Y", "S", "S", "S", "S", "Y", "Y", "Y", "Y", "S", "S", "S", "S", "Y", "Y", "Y", "Y"], "cartesian_positions_angstrom": [[1.601, 2.31, -12.23], [-0.38, 5.526, -12.168], [3.396, 5.557, -12.158], [5.311, 2.243, -12.154], [-0.2, 1.264, -10.72], [-2.287, 4.428, -10.699], [1.243, 0.726, -8.474], [5.046, 2.922, -8.482], [3.794, 5.086, -8.476], [6.302, 0.73, -8.48], [2.515, 2.911, -8.466], [-0.003, 2.893, -8.482], [3.775, 0.727, -8.479], [-1.257, 5.086, -8.472], [1.261, 5.086, -8.485], [5.024, 1.449, -7.957], [2.529, 1.465, -7.953], [1.271, 3.644, -7.951], [0.02, 5.821, -7.953], [2.506, 5.804, -7.959], [3.768, 3.626, -7.933], [-1.252, 3.633, -7.916], [-2.515, 5.813, -7.918], [-0.0, 1.455, -7.901], [2.514, 1.451, -6.423], [5.036, 1.459, -6.429], [1.255, 3.63, -6.424], [-0.006, 5.814, -6.425], [2.527, 5.812, -6.429], [3.777, 3.636, -6.419], [-1.254, 3.634, -6.407], [0.0, 1.452, -6.402], [-2.518, 5.817, -6.408], [5.038, 0.001, -5.923], [3.776, 2.181, -5.914], [2.516, 4.358, -5.912], [0.004, 4.364, -5.912], [2.518, 0.001, -5.909], [-2.519, 4.36, -5.905], [1.261, 2.183, -5.901], [6.291, 2.178, -5.902], [3.775, 6.54, -5.898], [1.26, 6.539, -4.372], [2.514, 4.365, -4.36], [0.001, 4.359, -4.368], [1.262, 2.181, -4.361], [5.04, 4.36, -4.364], [2.522, 0.003, -4.368], [3.776, 2.175, -4.365], [-1.26, 2.183, -4.363], [3.774, 6.539, -4.359], [5.033, 2.908, -3.851], [3.779, 5.086, -3.854], [6.291, 0.726, -3.851], [0.002, 2.908, -3.854], [-1.256, 5.09, -3.858], [1.261, 0.727, -3.859], [2.519, 2.907, -3.856], [1.256, 5.091, -3.855], [3.78, 0.723, -3.857], [5.036, 2.907, -2.313], [3.777, 5.088, -2.313], [6.294, 0.727, -2.313], [0.0, 2.907, -2.313], [-1.259, 5.088, -2.313], [1.259, 0.727, -2.313], [2.518, 2.907, -2.313], [1.259, 5.088, -2.313], [3.777, 0.727, -2.313], [-1.259, 3.634, -1.799], [-2.518, 5.814, -1.799], [0.0, 1.454, -1.799], [1.259, 3.634, -1.799], [0.0, 5.814, -1.799], [2.518, 1.454, -1.799], [3.777, 3.634, -1.799], [2.518, 5.814, -1.799], [5.036, 1.454, -1.799], [-1.259, 3.634, -0.257], [-2.518, 5.814, -0.257], [0.0, 1.454, -0.257], [1.259, 3.634, -0.257], [0.0, 5.814, -0.257], [2.518, 1.454, -0.257], [3.777, 3.634, -0.257], [2.518, 5.814, -0.257], [5.036, 1.454, -0.257], [0.0, 4.361, 0.257], [-1.259, 6.541, 0.257], [1.259, 2.18, 0.257], [2.518, 4.361, 0.257], [1.259, 6.541, 0.257], [3.777, 2.18, 0.257], [5.036, 4.361, 0.257], [0.0, 0.0, 0.257], [-1.259, 2.18, 0.257], [0.0, 4.361, 1.799], [-1.259, 6.541, 1.799], [1.259, 2.18, 1.799], [2.518, 4.361, 1.799], [1.259, 6.541, 1.799], [3.777, 2.18, 1.799], [5.036, 4.361, 1.799], [0.0, 0.0, 1.799], [-1.259, 2.18, 1.799], [1.259, 5.088, 2.313], [3.777, 0.727, 2.313], [2.518, 2.907, 2.313], [3.777, 5.088, 2.313], [6.294, 0.727, 2.313], [5.036, 2.907, 2.313], [-1.259, 5.088, 2.313], [1.259, 0.727, 2.313], [0.0, 2.907, 2.313], [1.258, 5.087, 3.855], [3.777, 0.727, 3.852], [2.52, 2.907, 3.856], [3.776, 5.09, 3.855], [6.297, 0.724, 3.851], [5.034, 2.908, 3.858], [-1.257, 5.086, 3.858], [1.258, 0.726, 3.851], [-0.001, 2.908, 3.857], [-0.0, 1.452, 4.362], [5.037, 1.45, 4.36], [2.518, 1.454, 4.361], [3.777, 3.637, 4.364], [-1.261, 3.636, 4.362], [1.262, 3.635, 4.367], [-2.517, 5.812, 4.365], [2.516, 5.813, 4.367], [0.001, 5.814, 4.364], [-0.001, 1.447, 5.9], [5.037, 1.448, 5.901], [3.777, 3.636, 5.911], [2.519, 1.453, 5.902], [1.263, 3.638, 5.911], [-1.259, 3.637, 5.91], [-2.517, 5.813, 5.912], [0.003, 5.814, 5.911], [2.517, 5.818, 5.918], [6.293, 2.175, 6.402], [1.258, 2.178, 6.409], [3.777, 2.178, 6.41], [-1.258, 6.538, 6.419], [5.037, 4.358, 6.425], [0.002, 0.002, 6.427], [0.0, 4.358, 6.425], [1.256, 6.543, 6.426], [2.517, 4.356, 6.423], [6.292, 2.176, 7.9], [1.26, 2.177, 7.915], [3.781, 2.177, 7.918], [-1.258, 6.524, 7.929], [-2.513, 4.371, 7.954], [-0.002, 4.37, 7.952], [3.78, 6.529, 7.958], [2.519, 4.371, 7.954], [1.257, 6.527, 7.955], [-1.256, 5.086, 8.464], [6.294, 0.735, 8.476], [2.518, 2.899, 8.468], [-0.01, 2.891, 8.477], [3.764, 0.737, 8.48], [5.047, 2.893, 8.478], [1.256, 5.084, 8.473], [3.779, 5.086, 8.472], [1.271, 0.739, 8.481], [2.549, 1.675, 10.702], [6.328, 1.902, 10.729], [4.463, 0.618, 12.154], [0.636, 0.618, 12.155], [2.549, 3.873, 12.168], [-1.227, 3.984, 12.231], [0.663, 2.832, 13.873], [-1.225, 6.112, 13.881], [4.434, 2.831, 13.873], [2.548, 6.068, 13.84], [2.551, 1.739, 15.519], [0.661, 5.006, 15.511], [6.328, 1.718, 15.499], [4.44, 5.009, 15.506], [-1.232, 3.901, 17.174], [0.664, 0.641, 17.181], [2.552, 3.913, 17.166], [4.441, 0.641, 17.174], [0.668, 2.824, 18.841], [-1.222, 6.092, 18.838], [4.427, 2.815, 18.849], [2.558, 6.094, 18.831], [4.448, 5.006, 20.475], [6.339, 1.731, 20.474], [0.68, 5.008, 20.468], [2.531, 1.715, 20.508]]}, "structure_relaxed_in_r2scan": {"lattice_angstrom": [[7.553, 0.0, 0.0], [-3.777, 6.541, 0.0], [-2.74, 1.612, 34.416]], "species": ["S", "S", "S", "S", "Y", "Y", "N", "N", "N", "N", "N", "N", "N", "N", "N", "C", "C", "C", "C", "C", "C", "C", "C", "C", "C", "C", "C", "C", "C", "C", "C", "C", "C", "C", "C", "C", "C", "C", "C", "C", "C", "C", "C", "C", "C", "C", "C", "C", "C", "C", "C", "C", "C", "C", "C", "C", "C", "C", "C", "C", "C", "C", "C", "C", "C", "C", "C", "C", "C", "C", "C", "C", "C", "C", "C", "C", "C", "C", "C", "C", "C", "C", "C", "C", "C", "C", "C", "C", "C", "C", "C", "C", "C", "C", "C", "C", "C", "C", "C", "C", "C", "C", "C", "C", "C", "C", "C", "C", "C", "C", "C", "C", "C", "C", "C", "C", "C", "C", "C", "C", "C", "C", "C", "C", "C", "C", "C", "C", "C", "C", "C", "C", "C", "C", "C", "C", "C", "C", "C", "C", "C", "C", "C", "C", "C", "C", "C", "C", "C", "C", "C", "C", "C", "C", "C", "C", "C", "C", "C", "N", "N", "N", "N", "N", "N", "N", "N", "N", "Y", "Y", "S", "S", "S", "S", "Y", "Y", "Y", "Y", "S", "S", "S", "S", "Y", "Y", "Y", "Y", "S", "S", "S", "S", "Y", "Y", "Y", "Y"], "cartesian_positions_angstrom": [[1.578, 2.331, -12.264], [-0.375, 5.57, -12.264], [3.366, 5.575, -12.227], [5.256, 2.284, -12.206], [-0.265, 1.289, -10.847], [-2.256, 4.5, -10.855], [1.169, 0.681, -8.514], [4.993, 2.955, -8.482], [3.767, 5.078, -8.452], [6.274, 0.728, -8.457], [2.56, 2.935, -8.462], [-0.174, 2.8, -8.574], [3.81, 0.742, -8.457], [-1.349, 5.011, -8.526], [1.321, 5.126, -8.461], [5.009, 1.45, -7.957], [2.576, 1.503, -7.986], [1.413, 3.755, -7.952], [0.098, 5.866, -7.981], [2.504, 5.79, -7.94], [3.75, 3.629, -7.931], [-1.326, 3.584, -7.976], [-2.559, 5.785, -7.964], [-0.086, 1.476, -7.961], [2.513, 1.455, -6.442], [5.036, 1.452, -6.415], [1.268, 3.656, -6.436], [0.006, 5.823, -6.446], [2.518, 5.814, -6.411], [3.781, 3.637, -6.401], [-1.254, 3.626, -6.437], [-0.018, 1.46, -6.431], [-2.516, 5.816, -6.424], [5.032, -0.005, -5.894], [3.769, 2.176, -5.91], [2.514, 4.36, -5.894], [0.006, 4.371, -5.933], [2.526, 0.004, -5.928], [-2.508, 4.358, -5.913], [1.255, 2.19, -5.935], [6.29, 2.18, -5.909], [3.776, 6.546, -5.922], [1.263, 6.538, -4.352], [2.522, 4.356, -4.352], [0.005, 4.357, -4.376], [1.258, 2.184, -4.379], [5.03, 4.368, -4.37], [2.511, -0.002, -4.374], [3.778, 2.175, -4.366], [-1.268, 2.174, -4.373], [3.782, 6.538, -4.381], [5.034, 2.914, -3.852], [3.774, 5.09, -3.846], [6.3, 0.72, -3.848], [-0.004, 2.9, -3.858], [-1.258, 5.082, -3.863], [1.257, 0.735, -3.861], [2.517, 2.899, -3.853], [1.262, 5.086, -3.853], [3.776, 0.721, -3.857], [5.036, 2.907, -2.313], [3.777, 5.088, -2.313], [6.294, 0.727, -2.313], [0.0, 2.907, -2.313], [-1.259, 5.088, -2.313], [1.259, 0.727, -2.313], [2.518, 2.907, -2.313], [1.259, 5.088, -2.313], [3.777, 0.727, -2.313], [-1.259, 3.634, -1.799], [-2.518, 5.814, -1.799], [0.0, 1.454, -1.799], [1.259, 3.634, -1.799], [0.0, 5.814, -1.799], [2.518, 1.454, -1.799], [3.777, 3.634, -1.799], [2.518, 5.814, -1.799], [5.036, 1.454, -1.799], [-1.259, 3.634, -0.257], [-2.518, 5.814, -0.257], [0.0, 1.454, -0.257], [1.259, 3.634, -0.257], [0.0, 5.814, -0.257], [2.518, 1.454, -0.257], [3.777, 3.634, -0.257], [2.518, 5.814, -0.257], [5.036, 1.454, -0.257], [0.0, 4.361, 0.257], [-1.259, 6.541, 0.257], [1.259, 2.18, 0.257], [2.518, 4.361, 0.257], [1.259, 6.541, 0.257], [3.777, 2.18, 0.257], [5.036, 4.361, 0.257], [0.0, 0.0, 0.257], [-1.259, 2.18, 0.257], [0.0, 4.361, 1.799], [-1.259, 6.541, 1.799], [1.259, 2.18, 1.799], [2.518, 4.361, 1.799], [1.259, 6.541, 1.799], [3.777, 2.18, 1.799], [5.036, 4.361, 1.799], [0.0, 0.0, 1.799], [-1.259, 2.18, 1.799], [1.259, 5.088, 2.313], [3.777, 0.727, 2.313], [2.518, 2.907, 2.313], [3.777, 5.088, 2.313], [6.294, 0.727, 2.313], [5.036, 2.907, 2.313], [-1.259, 5.088, 2.313], [1.259, 0.727, 2.313], [0.0, 2.907, 2.313], [1.253, 5.089, 3.848], [3.778, 0.728, 3.85], [2.516, 2.907, 3.86], [3.772, 5.087, 3.857], [6.296, 0.732, 3.846], [5.038, 2.908, 3.863], [-1.261, 5.087, 3.854], [1.262, 0.728, 3.855], [-0.005, 2.904, 3.858], [0.005, 1.452, 4.376], [5.036, 1.455, 4.375], [2.521, 1.454, 4.374], [3.777, 3.631, 4.375], [-1.257, 3.637, 4.374], [1.254, 3.632, 4.385], [-2.518, 5.811, 4.371], [2.511, 5.821, 4.349], [-0.006, 5.816, 4.363], [0.004, 1.449, 5.918], [5.034, 1.457, 5.92], [3.779, 3.637, 5.934], [2.523, 1.451, 5.913], [1.272, 3.639, 5.944], [-1.249, 3.632, 5.932], [-2.517, 5.803, 5.919], [0.005, 5.812, 5.905], [2.516, 5.812, 5.887], [6.303, 2.17, 6.432], [1.269, 2.172, 6.437], [3.772, 2.176, 6.444], [-1.254, 6.539, 6.411], [5.045, 4.352, 6.445], [-0.003, -0.006, 6.418], [0.014, 4.37, 6.441], [1.262, 6.544, 6.416], [2.527, 4.385, 6.443], [6.338, 2.136, 7.962], [1.277, 2.085, 7.985], [3.73, 2.118, 7.983], [-1.244, 6.524, 7.95], [-2.492, 4.408, 8.002], [0.055, 4.487, 7.969], [3.77, 6.493, 7.951], [2.539, 4.563, 7.948], [1.251, 6.508, 7.95], [-1.209, 5.125, 8.468], [6.312, 0.725, 8.466], [2.486, 2.683, 8.571], [-0.007, 2.746, 8.555], [3.796, 0.708, 8.463], [5.028, 2.849, 8.508], [1.274, 5.148, 8.472], [3.785, 5.124, 8.467], [1.293, 0.692, 8.478], [2.504, 1.753, 10.865], [6.278, 1.906, 10.854], [4.406, 0.641, 12.244], [0.598, 0.633, 12.223], [2.489, 3.927, 12.277], [-1.294, 4.015, 12.278], [0.581, 2.857, 13.925], [-1.277, 6.142, 13.911], [4.414, 2.868, 13.934], [2.521, 6.14, 13.879], [2.5, 1.758, 15.555], [0.62, 5.04, 15.58], [6.294, 1.739, 15.543], [4.404, 5.045, 15.567], [-1.292, 3.862, 17.215], [0.603, 0.665, 17.233], [2.543, 3.905, 17.2], [4.436, 0.703, 17.216], [0.66, 2.848, 18.866], [-1.228, 6.11, 18.852], [4.408, 2.833, 18.888], [2.542, 6.097, 18.878], [4.454, 4.988, 20.506], [6.324, 1.769, 20.498], [0.676, 5.02, 20.522], [2.556, 1.771, 20.552]]}}, {"contact_face": "(111)", "contact_strains_percent": [-1.6, -1.6], "area_angstrom2": 38.4, "formula": "C112N14S12Y13", "electron_barrier_eV": 1.55, "hole_barrier_eV": 3.75, "interface_energy_J_per_m2": 3.17, "rough_electron_barriers_at_the_semiconductors_upper_and_lower_faces_from_the_field_in_its_middle_eV": [1.75, 1.35], "k_mesh": [6, 6, 1], "largest_force_eV_per_angstrom": 0.548, "relaxation_settled": false, "thickest_mixed_layer_angstrom": 0.0, "contact_atoms": 25, "contact_atoms_over_3.6_angstrom_from_the_semiconductors": 21, "structure_from_the_learned_potential": {"lattice_angstrom": [[-1.259, 6.541, 0.0], [-5.035, -4.361, 0.0], [0.204, 1.016, 33.974]], "species": ["Y", "Y", "Y", "S", "S", "S", "Y", "Y", "N", "N", "N", "N", "N", "N", "N", "C", "C", "C", "C", "C", "C", "C", "C", "C", "C", "C", "C", "C", "C", "C", "C", "C", "C", "C", "C", "C", "C", "C", "C", "C", "C", "C", "C", "C", "C", "C", "C", "C", "C", "C", "C", "C", "C", "C", "C", "C", "C", "C", "C", "C", "C", "C", "C", "C", "C", "C", "C", "C", "C", "C", "C", "C", "C", "C", "C", "C", "C", "C", "C", "C", "C", "C", "C", "C", "C", "C", "C", "C", "C", "C", "C", "C", "C", "C", "C", "C", "C", "C", "C", "C", "C", "C", "C", "C", "C", "C", "C", "C", "C", "C", "C", "C", "C", "C", "C", "C", "C", "C", "C", "C", "C", "C", "C", "C", "C", "C", "C", "N", "N", "N", "N", "N", "N", "N", "Y", "Y", "S", "S", "S", "Y", "Y", "Y", "S", "S", "S", "Y", "Y", "Y", "S", "S", "S"], "cartesian_positions_angstrom": [[-1.444, 1.143, -13.68], [-5.202, 0.422, -13.672], [-4.016, 4.082, -13.659], [-1.864, 3.326, -12.056], [-5.676, 2.572, -11.953], [-3.118, -0.267, -11.943], [-3.531, 1.984, -10.43], [-2.298, 5.348, -10.333], [-2.524, 3.29, -8.702], [-1.172, 0.765, -8.607], [-5.985, 0.69, -8.568], [-4.956, 2.918, -8.502], [-5.04, -1.503, -8.488], [-2.631, -1.356, -8.434], [-3.712, 0.684, -8.418], [-1.226, 3.712, -8.043], [-4.997, -2.91, -8.001], [-3.712, 3.738, -7.986], [-3.878, -0.766, -7.962], [-4.962, 1.435, -7.945], [-2.427, 0.908, -7.789], [-1.718, -0.376, -7.785], [-1.273, 3.654, -6.466], [-5.027, -2.917, -6.452], [-3.75, 3.648, -6.451], [-5.027, 1.456, -6.424], [-3.816, -0.733, -6.4], [-2.497, 1.417, -6.381], [-1.3, -0.688, -6.378], [-3.76, 2.187, -5.935], [-1.257, 2.184, -5.937], [-2.518, 4.381, -5.932], [-0.005, 0.008, -5.924], [-3.776, -2.184, -5.924], [-5.05, -0.002, -5.907], [-2.549, -0.007, -5.786], [-3.769, 2.184, -4.375], [-2.52, 4.369, -4.369], [-1.258, 2.187, -4.372], [-5.042, -4.353, -4.37], [-3.776, -2.181, -4.369], [-5.045, 0.005, -4.362], [-2.539, -0.005, -4.304], [-5.038, -1.452, -3.862], [-1.263, 5.09, -3.853], [-3.788, 0.734, -3.837], [-5.033, 2.91, -3.86], [-1.267, 0.734, -3.842], [-2.517, 2.917, -3.859], [-2.522, -1.46, -3.835], [-5.036, -1.454, -2.313], [-1.259, 5.088, -2.313], [-3.777, 0.727, -2.313], [-5.036, 2.907, -2.313], [-1.259, 0.727, -2.313], [-2.518, 2.907, -2.313], [-2.518, -1.454, -2.313], [-3.777, -0.727, -1.799], [-5.036, 1.454, -1.799], [-2.518, 1.454, -1.799], [-3.777, 3.634, -1.799], [-5.036, -2.907, -1.799], [-1.259, 3.634, -1.799], [-1.259, -0.727, -1.799], [-3.777, -0.727, -0.257], [-5.036, 1.454, -0.257], [-2.518, 1.454, -0.257], [-3.777, 3.634, -0.257], [-5.036, -2.907, -0.257], [-1.259, 3.634, -0.257], [-1.259, -0.727, -0.257], [-2.518, 0.0, 0.257], [-3.777, 2.18, 0.257], [-1.259, 2.18, 0.257], [-2.518, 4.361, 0.257], [-3.777, -2.18, 0.257], [-5.036, 0.0, 0.257], [-1.259, 6.541, 0.257], [-2.518, 0.0, 1.799], [-3.777, 2.18, 1.799], [-1.259, 2.18, 1.799], [-2.518, 4.361, 1.799], [-3.777, -2.18, 1.799], [-5.036, 0.0, 1.799], [-1.259, 6.541, 1.799], [-1.259, 0.727, 2.313], [-2.518, 2.907, 2.313], [-5.036, -1.454, 2.313], [-1.259, 5.088, 2.313], [-2.518, -1.454, 2.313], [-3.777, 0.727, 2.313], [-5.036, 2.907, 2.313], [-1.255, 0.722, 3.849], [-2.514, 2.91, 3.846], [-5.034, -1.453, 3.854], [-1.254, 5.09, 3.848], [-2.511, -1.454, 3.853], [-3.774, 0.726, 3.848], [-5.03, 2.908, 3.849], [-5.032, 1.453, 4.357], [-2.516, 1.453, 4.355], [-1.259, 3.641, 4.358], [-3.771, -0.727, 4.362], [-1.252, -0.729, 4.36], [-5.031, -2.909, 4.356], [-3.771, 3.634, 4.365], [-5.028, -2.908, 5.901], [-5.031, 1.455, 5.9], [-3.772, -0.729, 5.912], [-2.514, 1.453, 5.897], [-1.256, 3.639, 5.902], [-1.255, -0.725, 5.91], [-3.77, 3.636, 5.91], [-1.256, 2.182, 6.398], [-5.03, -0.002, 6.42], [-3.768, 2.184, 6.416], [-5.029, -4.359, 6.414], [-2.518, 0.004, 6.429], [-3.768, -2.183, 6.429], [-2.512, 4.363, 6.432], [-1.252, 2.184, 7.893], [-5.035, -0.002, 7.929], [-6.287, 2.185, 7.923], [-3.763, 2.179, 7.926], [-2.519, -0.007, 7.954], [-3.761, -2.184, 7.955], [-2.515, 4.37, 7.956], [-5.04, -1.465, 8.465], [-2.493, 2.905, 8.467], [-3.787, 0.731, 8.482], [-1.259, 0.746, 8.467], [-5.026, 2.895, 8.477], [-1.247, 5.099, 8.478], [-2.514, -1.452, 8.468], [-5.031, 1.452, 10.764], [-1.252, 2.172, 10.766], [-1.704, 4.374, 12.168], [-4.158, -2.892, 12.174], [-2.932, 0.684, 12.171], [-3.347, 2.907, 13.821], [-0.84, -0.01, 13.821], [-4.606, -0.737, 13.824], [-2.512, -1.459, 15.453], [-5.026, 1.451, 15.455], [-1.252, 2.17, 15.456], [-1.67, 4.352, 17.078], [-2.932, 0.714, 17.092], [-4.189, -2.91, 17.09], [-4.616, -0.732, 18.709], [-0.83, -0.022, 18.72], [-3.345, 2.914, 18.719]]}, "structure_relaxed_in_r2scan": {"lattice_angstrom": [[-1.259, 6.541, 0.0], [-5.035, -4.361, 0.0], [0.056, 1.116, 33.824]], "species": ["Y", "Y", "Y", "S", "S", "S", "Y", "Y", "N", "N", "N", "N", "N", "N", "N", "C", "C", "C", "C", "C", "C", "C", "C", "C", "C", "C", "C", "C", "C", "C", "C", "C", "C", "C", "C", "C", "C", "C", "C", "C", "C", "C", "C", "C", "C", "C", "C", "C", "C", "C", "C", "C", "C", "C", "C", "C", "C", "C", "C", "C", "C", "C", "C", "C", "C", "C", "C", "C", "C", "C", "C", "C", "C", "C", "C", "C", "C", "C", "C", "C", "C", "C", "C", "C", "C", "C", "C", "C", "C", "C", "C", "C", "C", "C", "C", "C", "C", "C", "C", "C", "C", "C", "C", "C", "C", "C", "C", "C", "C", "C", "C", "C", "C", "C", "C", "C", "C", "C", "C", "C", "C", "C", "C", "C", "C", "C", "C", "N", "N", "N", "N", "N", "N", "N", "Y", "Y", "S", "S", "S", "Y", "Y", "Y", "S", "S", "S", "Y", "Y", "Y", "S", "S", "S"], "cartesian_positions_angstrom": [[-1.299, 1.16, -13.626], [-5.09, 0.402, -13.63], [-3.928, 4.092, -13.615], [-1.725, 3.33, -12.071], [-5.564, 2.6, -11.974], [-3.04, -0.274, -11.967], [-3.406, 1.985, -10.578], [-2.197, 5.419, -10.534], [-2.504, 3.26, -8.658], [-1.151, 0.759, -8.606], [-5.997, 0.688, -8.571], [-4.943, 2.922, -8.51], [-5.029, -1.5, -8.503], [-2.613, -1.362, -8.457], [-3.711, 0.689, -8.452], [-1.242, 3.731, -8.047], [-4.978, -2.91, -8.018], [-3.686, 3.719, -8.0], [-3.87, -0.768, -7.99], [-4.962, 1.433, -7.97], [-2.418, 0.912, -7.816], [-1.7, -0.381, -7.808], [-1.264, 3.658, -6.468], [-5.019, -2.918, -6.457], [-3.747, 3.647, -6.451], [-5.019, 1.454, -6.438], [-3.805, -0.733, -6.405], [-2.496, 1.412, -6.389], [-1.292, -0.689, -6.386], [-3.761, 2.181, -5.942], [-1.248, 2.183, -5.948], [-2.513, 4.379, -5.931], [0.003, 0.005, -5.931], [-3.772, -2.186, -5.925], [-5.046, 0.001, -5.911], [-2.54, -0.01, -5.801], [-3.773, 2.182, -4.382], [-2.517, 4.365, -4.374], [-1.254, 2.184, -4.382], [-5.032, -4.36, -4.377], [-3.776, -2.191, -4.374], [-5.042, 0.002, -4.366], [-2.536, -0.007, -4.316], [-5.032, -1.456, -3.859], [-1.262, 5.091, -3.858], [-3.786, 0.731, -3.842], [-5.035, 2.904, -3.859], [-1.258, 0.728, -3.855], [-2.517, 2.908, -3.866], [-2.523, -1.462, -3.844], [-5.036, -1.454, -2.313], [-1.259, 5.088, -2.313], [-3.777, 0.727, -2.313], [-5.036, 2.907, -2.313], [-1.259, 0.727, -2.313], [-2.518, 2.907, -2.313], [-2.518, -1.454, -2.313], [-3.777, -0.727, -1.799], [-5.036, 1.454, -1.799], [-2.518, 1.454, -1.799], [-3.777, 3.634, -1.799], [-5.036, -2.907, -1.799], [-1.259, 3.634, -1.799], [-1.259, -0.727, -1.799], [-3.777, -0.727, -0.257], [-5.036, 1.454, -0.257], [-2.518, 1.454, -0.257], [-3.777, 3.634, -0.257], [-5.036, -2.907, -0.257], [-1.259, 3.634, -0.257], [-1.259, -0.727, -0.257], [-2.518, 0.0, 0.257], [-3.777, 2.18, 0.257], [-1.259, 2.18, 0.257], [-2.518, 4.361, 0.257], [-3.777, -2.18, 0.257], [-5.036, 0.0, 0.257], [-1.259, 6.541, 0.257], [-2.518, 0.0, 1.799], [-3.777, 2.18, 1.799], [-1.259, 2.18, 1.799], [-2.518, 4.361, 1.799], [-3.777, -2.18, 1.799], [-5.036, 0.0, 1.799], [-1.259, 6.541, 1.799], [-1.259, 0.727, 2.313], [-2.518, 2.907, 2.313], [-5.036, -1.454, 2.313], [-1.259, 5.088, 2.313], [-2.518, -1.454, 2.313], [-3.777, 0.727, 2.313], [-5.036, 2.907, 2.313], [-1.254, 0.726, 3.863], [-2.512, 2.907, 3.844], [-5.035, -1.448, 3.867], [-1.257, 5.089, 3.856], [-2.516, -1.455, 3.853], [-3.776, 0.726, 3.858], [-5.04, 2.91, 3.847], [-5.039, 1.453, 4.365], [-2.512, 1.452, 4.366], [-1.262, 3.641, 4.373], [-3.775, -0.722, 4.384], [-1.254, -0.729, 4.379], [-5.032, -2.897, 4.384], [-3.773, 3.618, 4.329], [-5.024, -2.884, 5.941], [-5.044, 1.449, 5.906], [-3.773, -0.722, 5.946], [-2.504, 1.453, 5.912], [-1.274, 3.648, 5.925], [-1.257, -0.727, 5.937], [-3.775, 3.613, 5.817], [-1.258, 2.211, 6.428], [-5.056, 0.006, 6.454], [-3.777, 2.151, 6.392], [-5.028, -4.335, 6.439], [-2.503, 0.008, 6.449], [-3.722, -2.18, 6.404], [-2.565, 4.346, 6.407], [-1.282, 2.302, 7.954], [-5.145, 0.04, 8.014], [-6.218, 2.235, 7.979], [-3.778, 2.088, 7.942], [-2.477, 0.022, 8.011], [-3.249, -2.357, 7.841], [-3.012, 4.171, 7.861], [-5.332, -1.271, 8.58], [-2.642, 2.856, 8.451], [-3.738, 0.714, 8.484], [-1.221, 0.815, 8.496], [-4.945, 2.937, 8.448], [-1.049, 5.33, 8.576], [-2.482, -1.346, 8.587], [-5.019, 1.501, 10.656], [-1.211, 2.317, 10.667], [-1.666, 4.46, 12.121], [-4.144, -2.825, 12.075], [-2.899, 0.786, 12.082], [-3.33, 3.018, 13.704], [-0.835, 0.062, 13.706], [-4.549, -0.67, 13.708], [-2.493, -1.376, 15.375], [-5.022, 1.548, 15.339], [-1.258, 2.255, 15.34], [-1.646, 4.435, 16.963], [-2.958, 0.786, 16.973], [-4.205, -2.789, 16.97], [-4.638, -0.637, 18.561], [-0.845, 0.078, 18.575], [-3.36, 3.003, 18.574]]}}], "notes_on_the_results": {"notes": ["the relaxation of cells 1, 2 and 3 stopped before it had settled, so those values aren't a fully relaxed interface's", "the search could add or remove atoms at the chemical potentials given, as if from a reservoir, and the interface energy includes what that gained; had the two crystals been their only source, with pure elements left over, the same cells would give 3.76 J/m², or less if those elements reacted in turn"]}, "run_times": ["structure search with the learned potential PET-MAD, 3 runs (149 to 194 atoms): 1,196 to 1,709 s each on 16 vCPUs (AMD EPYC, Intel Xeon).", "r²SCAN relaxation in our DFT code, 3 runs (149 to 194 atoms): 351 to 523 s each on 16 vCPUs (AMD EPYC, Intel Xeon).", "r²SCAN single point in our DFT code, 3 runs (149 to 194 atoms): 279 to 383 s each on 16 vCPUs (AMD EPYC)."]}